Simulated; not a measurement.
{"formula": "Ge", "crystal": "Ge", "space_group": "Fd-3m", "property": "how much a point defect lowers the lattice thermal conductivity", "of": {"defect": "Hf on Ge's site", "site": "8a (0.125, 0.125, 0.125)", "charge": 0, "unpaired_electrons": 0, "guest's_distance_from_that_site_in_r²SCAN_Å": 0.0, "masses_amu": {"Hf": 178.5, "Ge": 72.6}, "1e20_per_cm3_as_percent_of_the_atoms": 0.23}, "series": ["Defects on Ge's site in Ge, at a charge of 0, as scatterers of heat", "Hf on Ge's site in Ge, at each charge, as a scatterer of heat", "Hf on Ge's site in different crystals, at a charge of 0, as a scatterer of heat"], "method": {"programs": "VASP 6.6.1 for the forces, phono3py 4.13 for three-phonon scattering and the Boltzmann equation, FourPhonon 1.3 for four-phonon scattering, and our own scripts for the sum over the three lowest branches, isotope scattering (by Tamura's formula), relaxations, force constants and T-matrix", "steps": ["The defect's spin and starting structure were taken from a separate search of ours in VASP, among several structures. By that search's energies in r²SCAN, set against HSE06's band edges, this is its stable charge for Fermi levels from 0 to 0.76 eV above the valence-band top, in a gap of 0.76 eV.", "It was relaxed in r²SCAN in supercells of 64 and 216 sites, and from r²SCAN's structure in HSE06 and in PBEsol in 64, each at that method's own lattice constants. Since one k-point can distort a defect in the small supercell, r²SCAN relaxed it there with 4 symmetric ones, and the force that one alone then leaves was taken out of the other two methods' relaxations. Its distances and stretching constants are given for the large supercell in r²SCAN, and for the small one in the other two.", "In each of those, force constants were calculated for the guest and its first neighbours, and for any far-moved or spin-bearing atoms and their neighbours, by moves of ±0.02 Å, with symmetry used for equivalent atoms. In r²SCAN's small supercell that was done for the nearest 17 atoms, out to about the second neighbours, and every method takes the outer ones' part from there. HSE06 and PBEsol take the change from the small supercell to the large one from r²SCAN. Further out, to about 11 Å, the change in the force constants comes from the defect's strain and the pure crystal's third-order constants.", "Each phonon's rate of scattering is the T-matrix's, which holds to all orders for one defect in an endless crystal (after Mingo and others, 2010). It's averaged over the defect's orientations, multiplied by the concentration, and added to the phonon's other rates. A rate that is given for a frequency is a weighted mean over the phonons within about 12% of it, each scaled to it as the fourth power (or within about 20% and as the square, for the pure crystal's). So near a sharp resonance it can be far from the rate at that very frequency. Mass and bonds interfere, so their separate parts don't add up to the whole. A resonance here is a frequency at which one scattering channel's phase shift rises through an odd multiple of π/2, where that channel scatters as strongly as it can. It may be sharp or very broad, and is counted only if the shift goes on by at least 0.1π before it falls back. The shifts are found with the crystal's spectrum smoothed over about 0.2% of its highest frequency, so a resonance that needs a sharper feature of that spectrum, such as a flat band's edge, isn't counted. In 200 tests on coarser grids of frequencies and wavevectors, 96% gave the same result within 3%. In the others the lowest resonance moved by up to 60%, or was found on only one grid.", "The pure crystal was relaxed in each method, at 0 K and with no thermal expansion. HSE06's was relaxed in r²SCAN with the hybrid's change in the forces and stress added, as found in a supercell of 64 atoms.", "Its harmonic force constants come from moving each atom by ±0.02 Å, in r²SCAN in a supercell of 216 atoms. HSE06's and PBEsol's are those, plus the method's own difference from r²SCAN in 64 atoms. Each supercell has one k-point, away from Γ, and a cutoff of 420 eV. The host's Ge has its d shell in the PAW core.", "Its third- and fourth-order constants were fitted to the forces in small, randomly shaken supercells, in r²SCAN and in PBEsol. HSE06 has no fit of its own. It takes r²SCAN's, with the third order multiplied by 1.01, the ratio of the two methods' cubic forces in one shaken supercell.", "The conductivity is the lattice's alone, with three-phonon, four-phonon and natural isotope scattering, and is a mean over directions unless one is named. Relaxation times were summed over a mesh of 29,791 wavevectors, except in the three lowest branches, which our own script summed over 6,000 distinct ones that crowd towards Γ. There the three- and four-phonon rates are interpolated, with the three-phonon ones near Γ calculated on meshes two and four times as fine. For longer waves than were calculated, both are taken to fall as the square of the frequency. What the full solution of the Boltzmann equation adds to the relaxation times' result was taken from a mesh of 9,261 wavevectors, and the tunnelling between branches was added."], "known_error": "This method missed our pass mark against measurements at 300 K. For 11 impurities that give few free carriers, r²SCAN's added thermal resistivity is typically off by a factor of 1.6, either way, where the mark was 1.5. The worst three are off by 2.5 to 3, and the conductivity itself typically by 22%. Of 21 pairs of their samples that differ clearly, 15 are in the right order. A twelfth impurity gave no result. The change in the force constants is cut off beyond the nearest atoms, in every method alike. Against r²SCAN's own forces for a frozen sound wave, on ten dopants, that put the bonds' part of the scattering off by about 10% in the middle of the acoustic band, and by a typical factor of 1.5 (2.7 at worst) at the lowest frequencies tested, either way. Against published calculations of 12 defects, r²SCAN's added resistivity is within 40% for nine. For three shallow dopants it's about two to four times smaller than theirs, which we haven't explained."}, "results": {"r²SCAN": {"mean_conductivity_at_300_K_W_per_m_K": {"pure": 57.9, "1e17 per cm³": 57.7, "1e18 per cm³": 56.0, "1e19 per cm³": 47.1, "1e20 per cm³": 27.5, "1e21 per cm³": 9.28}, "defects_per_cm3_that_lower_it_by": {"a tenth": 3.9e+18, "half": 8.6e+19}, "with_1e20_defects_per_cm3": {"fall_at_300_K_percent": 53, "added_thermal_resistivity_at_300_K_m_K_per_kW": 19, "conductivity_at_300_K_with_part_of_the_scattering_W_per_m_K": {"the change of mass alone": 39.7, "the change of the bonds alone": 30.7}, "other_conductivities_W_per_m_K": {"at 200 K": {"pure": 90.7, "with_defects": 36.3}, "at 400 K": {"pure": 42.4, "with_defects": 22.3}, "at 600 K": {"pure": 27.0, "with_defects": 16.3}, "with boundaries that limit free paths to 20 nm, at 300 K": {"pure": 8.64, "with_defects": 6.2}, "with boundaries that limit free paths to 100 nm, at 300 K": {"pure": 19.9, "with_defects": 11.0}, "with boundaries that limit free paths to 1000 nm, at 300 K": {"pure": 37.5, "with_defects": 16.8}}, "below_which_half_of_the_heat_is_carried_by_relaxation_times_at_300_K": {"frequency_THz": {"pure": 1.7}, "free_path_nm": {"pure": 270}}, "mean_scattering_rates_of_phonons_at_300_K_per_ns": {"0.5 THz": {"by_the_defects": 0.17, "by_their_mass_alone": 0.025, "by_their_bonds_alone": 0.14, "in_the_pure_crystal": 0.72}, "1 THz": {"by_the_defects": 3.9, "by_their_mass_alone": 0.56, "by_their_bonds_alone": 3.0, "in_the_pure_crystal": 3.2}, "1.5 THz": {"by_the_defects": 94, "by_their_mass_alone": 7.1, "by_their_bonds_alone": 31, "in_the_pure_crystal": 8.7}, "2 THz": {"by_the_defects": 190, "by_their_mass_alone": 54, "by_their_bonds_alone": 170, "in_the_pure_crystal": 21}, "3 THz": {"by_the_defects": 79, "by_their_mass_alone": 21, "by_their_bonds_alone": 70, "in_the_pure_crystal": 58}, "4 THz": {"by_the_defects": 16, "by_their_mass_alone": 8.1, "by_their_bonds_alone": 11, "in_the_pure_crystal": 55}}}, "lowest_resonance": {"frequency_THz": 1.7}, "the_guest's_neighbours": [{"to": "4 Ge", "distance_Å": 2.6, "stretching_constant_eV_per_Å2": 8.8}], "Ge's_neighbours_in_the_pure_crystal": [{"to": "4 Ge", "distance_Å": 2.46, "stretching_constant_eV_per_Å2": 6.8}], "principal_stiffnesses_against_moving_that_atom_alone_eV_per_Å2": {"Hf": [12.8, 12.8, 12.8], "Ge in the pure crystal": [11.7, 11.7, 11.7]}}, "HSE06": {"mean_conductivity_at_300_K_W_per_m_K": {"pure": 63.6, "1e17 per cm³": 63.4, "1e18 per cm³": 61.3, "1e19 per cm³": 51.0, "1e20 per cm³": 29.1, "1e21 per cm³": 9.62}, "defects_per_cm3_that_lower_it_by": {"a tenth": 3.5e+18, "half": 7.7e+19}, "with_1e20_defects_per_cm3": {"fall_at_300_K_percent": 54, "added_thermal_resistivity_at_300_K_m_K_per_kW": 19, "conductivity_at_300_K_with_part_of_the_scattering_W_per_m_K": {"the change of mass alone": 43.2, "the change of the bonds alone": 32.7}, "other_conductivities_W_per_m_K": {"at 200 K": {"pure": 99.6, "with_defects": 38.3}, "at 400 K": {"pure": 46.5, "with_defects": 23.7}, "at 600 K": {"pure": 29.7, "with_defects": 17.4}, "with boundaries that limit free paths to 20 nm, at 300 K": {"pure": 8.86, "with_defects": 6.29}, "with boundaries that limit free paths to 100 nm, at 300 K": {"pure": 20.7, "with_defects": 11.2}, "with boundaries that limit free paths to 1000 nm, at 300 K": {"pure": 39.8, "with_defects": 17.2}}, "below_which_half_of_the_heat_is_carried_by_relaxation_times_at_300_K": {"frequency_THz": {"pure": 1.7}, "free_path_nm": {"pure": 320}}, "mean_scattering_rates_of_phonons_at_300_K_per_ns": {"0.5 THz": {"by_the_defects": 0.17, "by_their_mass_alone": 0.024, "by_their_bonds_alone": 0.14, "in_the_pure_crystal": 0.64}, "1 THz": {"by_the_defects": 3.9, "by_their_mass_alone": 0.53, "by_their_bonds_alone": 3.0, "in_the_pure_crystal": 2.8}, "1.5 THz": {"by_the_defects": 110, "by_their_mass_alone": 6.4, "by_their_bonds_alone": 31, "in_the_pure_crystal": 8.0}, "2 THz": {"by_the_defects": 190, "by_their_mass_alone": 55, "by_their_bonds_alone": 180, "in_the_pure_crystal": 18}, "3 THz": {"by_the_defects": 81, "by_their_mass_alone": 21, "by_their_bonds_alone": 72, "in_the_pure_crystal": 58}, "4 THz": {"by_the_defects": 20, "by_their_mass_alone": 8.8, "by_their_bonds_alone": 16, "in_the_pure_crystal": 53}}}, "lowest_resonance": {"frequency_THz": 1.7}, "the_guest's_neighbours": [{"to": "4 Ge", "distance_Å": 2.6, "stretching_constant_eV_per_Å2": 9.0}], "Ge's_neighbours_in_the_pure_crystal": [{"to": "4 Ge", "distance_Å": 2.46, "stretching_constant_eV_per_Å2": 7.2}], "principal_stiffnesses_against_moving_that_atom_alone_eV_per_Å2": {"Hf": [12.6, 12.6, 12.6], "Ge in the pure crystal": [12.1, 12.1, 12.1]}}, "PBEsol": {"mean_conductivity_at_300_K_W_per_m_K": {"pure": 48.4, "1e17 per cm³": 48.2, "1e18 per cm³": 46.5, "1e19 per cm³": 38.0, "1e20 per cm³": 21.5, "1e21 per cm³": 7.44}, "defects_per_cm3_that_lower_it_by": {"a tenth": 3.1e+18, "half": 7e+19}, "with_1e20_defects_per_cm3": {"fall_at_300_K_percent": 56, "added_thermal_resistivity_at_300_K_m_K_per_kW": 26, "conductivity_at_300_K_with_part_of_the_scattering_W_per_m_K": {"the change of mass alone": 34.4, "the change of the bonds alone": 23.4}, "other_conductivities_W_per_m_K": {"at 200 K": {"pure": 77.1, "with_defects": 28.5}, "at 400 K": {"pure": 35.0, "with_defects": 17.4}, "at 600 K": {"pure": 21.8, "with_defects": 12.5}, "with boundaries that limit free paths to 20 nm, at 300 K": {"pure": 7.3, "with_defects": 5.22}, "with boundaries that limit free paths to 100 nm, at 300 K": {"pure": 16.0, "with_defects": 8.81}, "with boundaries that limit free paths to 1000 nm, at 300 K": {"pure": 30.3, "with_defects": 13.1}}, "below_which_half_of_the_heat_is_carried_by_relaxation_times_at_300_K": {"frequency_THz": {"pure": 1.4}, "free_path_nm": {"pure": 370}}, "mean_scattering_rates_of_phonons_at_300_K_per_ns": {"0.5 THz": {"by_the_defects": 0.35, "by_their_mass_alone": 0.032, "by_their_bonds_alone": 0.31, "in_the_pure_crystal": 0.77}, "1 THz": {"by_the_defects": 11, "by_their_mass_alone": 0.82, "by_their_bonds_alone": 8.1, "in_the_pure_crystal": 3.5}, "1.5 THz": {"by_the_defects": 260, "by_their_mass_alone": 19, "by_their_bonds_alone": 190, "in_the_pure_crystal": 12}, "2 THz": {"by_the_defects": 130, "by_their_mass_alone": 39, "by_their_bonds_alone": 130, "in_the_pure_crystal": 34}, "3 THz": {"by_the_defects": 71, "by_their_mass_alone": 18, "by_their_bonds_alone": 67, "in_the_pure_crystal": 80}, "4 THz": {"by_the_defects": 15, "by_their_mass_alone": 12, "by_their_bonds_alone": 7.2, "in_the_pure_crystal": 99}}}, "lowest_resonance": {"frequency_THz": 1.4}, "the_guest's_neighbours": [{"to": "4 Ge", "distance_Å": 2.6, "stretching_constant_eV_per_Å2": 8.5}], "Ge's_neighbours_in_the_pure_crystal": [{"to": "4 Ge", "distance_Å": 2.47, "stretching_constant_eV_per_Å2": 6.6}], "principal_stiffnesses_against_moving_that_atom_alone_eV_per_Å2": {"Hf": [11.8, 11.8, 11.8], "Ge in the pure crystal": [10.9, 10.9, 10.9]}}}, "agreement": "At 300 K, 1e20 of these defects per cm³ lower the mean conductivity by 53% in r²SCAN, 54% in HSE06 and 56% in PBEsol. So the methods roughly agree on the added resistivity, whose largest value is 1.39 times the smallest. Beside that of the Ge that it replaces, the guest's mean stiffness is 9% higher in r²SCAN, 4% higher in HSE06 and 8% higher in PBEsol. In every method the change of the bonds alone scatters more than that of mass. The lowest resonance is at 1.7 THz in r²SCAN, 1.7 THz in HSE06 and 1.4 THz in PBEsol.", "structure": {"host": {"cell_in_Å": {"r²SCAN": {"a": 5.68}, "HSE06": {"a": 5.675}, "PBEsol": {"a": 5.701}}, "sites_in_r²SCAN": [["Ge", "8a", 0.125, 0.125, 0.125]], "origin_choice": 2, "starting_structure": "a measured one from the Crystallography Open Database"}, "the_guest's_place_in_r²SCAN_as_fractions_of_the_cell": [0.125, 0.125, 0.125], "nearby_atoms_in_r²SCAN_in_Å_from_the_guest_with_x_along_a_and_y_in_the_plane_of_a_and_b": [["Hf", 0.0, 0.0, 0.0], ["Ge", 1.5, -1.5, 1.5], ["Ge", 1.5, 1.5, -1.5], ["Ge", -1.5, -1.5, -1.5], ["Ge", -1.5, 1.5, 1.5], ["Ge", -0.01, 2.87, 2.87], ["Ge", -0.01, -2.87, -2.87], ["Ge", -2.87, -2.87, -0.01], ["Ge", -2.87, 0.01, 2.87], ["Ge", 2.87, 2.87, -0.01], ["Ge", 2.87, 0.01, -2.87], ["Ge", 0.01, 2.87, -2.87], ["Ge", -2.87, -0.01, -2.87], ["Ge", -2.87, 2.87, 0.01], ["Ge", 0.01, -2.87, 2.87], ["Ge", 2.87, -2.87, 0.01], ["Ge", 2.87, -0.01, 2.87]]}, "notes": {"on all the methods": ["These values are for this defect alone, spread at random, with no clusters or precipitates. The higher concentrations may be far more than the crystal can dissolve.", "Spin–orbit coupling is left out.", "In r²SCAN, the added resistivity at 1e20 per cm³ changes by 2.3% without the finest mesh of wavevectors, by relaxation times, and by 1.3% if the second neighbours' own force constants come from the strain alone.", "In the small supercell, one k-point leaves a force of up to 0.16 eV/Å in r²SCAN on the structure that was relaxed with several. So the defect feels its periodic images strongly there, and the other methods' differences from r²SCAN are less sure.", "The pure crystal's band gap closes, or nearly so, at Γ in PBEsol. The supercells' k-points avoid Γ, and have a gap.", "The pure crystal's own force constants and scattering rates were calculated once beforehand, in 178 core-hours, which the runs below leave out."], "on r²SCAN": ["Left free, it lost some of the symmetry of r²SCAN's structure in the small supercell, but gained only 2 meV by that. The single k-point lacks that symmetry too and is the likely cause, so it was relaxed again with the symmetry held, and that is the structure used."], "on PBEsol": ["Left free, it lost some of the symmetry of r²SCAN's structure in the small supercell, but gained under 1 meV by that. The single k-point lacks that symmetry too and is the likely cause, so it was relaxed again with the symmetry held, and that is the structure used."]}, "run_times": ["r²SCAN relaxation in VASP, 3 runs (64 to 216 atoms): 390 to 515 s each on 32 vCPUs (AMD EPYC, Intel Xeon).", "r²SCAN relaxation in VASP (64 atoms): 66 s on 16 vCPUs (Intel Xeon).", "r²SCAN force constants in VASP (64 atoms): 622 s on 16 vCPUs (Intel Xeon).", "the change in the force constants, and the supercell's stability, 8 runs: 2 to 3 s each on 4 vCPUs (AMD EPYC).", "r²SCAN force constants in VASP, 2 runs (216 atoms): 1,547 to 2,094 s each on 32 vCPUs (AMD EPYC).", "the change in the force constants, matched between the supercells, 3 runs: 2 to 3 s each on 4 vCPUs (AMD EPYC).", "the T-matrix, and the Boltzmann equation in phono3py, 3 runs: 277 to 311 s each on 16 vCPUs (Intel Xeon).", "the scattering's phase shifts, for any resonances, 3 runs: 63 to 93 s each on 16 vCPUs (Intel Xeon).", "HSE06 relaxation in VASP (64 atoms): 333 s on 16 vCPUs (Intel Xeon).", "HSE06 force constants in VASP (64 atoms): 1,737 s on 16 vCPUs (AMD EPYC).", "PBEsol relaxation in VASP, 2 runs (64 atoms): 69 to 74 s each on 16 vCPUs (AMD EPYC, Intel Xeon).", "PBEsol force constants in VASP (64 atoms): 237 s on 16 vCPUs (AMD EPYC)."]}